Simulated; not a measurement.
{"material": "amorphous SiO₂/largely crystalline HfO₂ with an oxide layer of 50% Nb and 50% W", "family": "dipole layers between amorphous silica and largely crystalline hafnia", "design": {"dopant": "W", "codopant": "Nb", "share": 50}, "added_cations_1e14_per_cm2": {"Nb": 3.63, "W": 3.63}, "method": "Learned potentials made this structure. NEP89 quenched the two films, and PET-MAD relaxed them, and then, with every mass set to 25 u, melted the middle of the stack at 5000 K, held it at 3200 K for 4.5 ps, cooled it to 1400 K in 9 ps and then to 100 K, and relaxed it. r²SCAN at 500 eV (PAW, Γ point, dipole correction) then relaxed it for up to 12 steps, towards 0.12 eV/Å. Atoms tagged 0 stayed where the potentials put them, and those tagged 2 moved as one body. The undoped stacks' and crystalline oxides' values were calculated beforehand in the DFT code, with the same PAW files. A threshold shift is the vacuum step of a blank, which is the same stack with a layer of HfO₂, less this stack's.", "check_against_measurements": "This method missed its check: for six elements, differences between mean shifts were 0.32 V off, where 0.25 was allowed and predicting no change gives 0.44. That supports a large change's direction, and not its size. The other quantities are unchecked. No measured shift was compared for Nb. No measured shift was compared for W.", "limits": "There is no silicon channel, gate metal or fixed charge, and the layer was put at the interface by hand. The potentials have no explicit long-range electrostatics. PET-MAD's energies favour large dipoles more than r²SCAN's do, so it probably exaggerates differences between layers. The slab's free faces can set its gap. The melt's height is fixed by an assumed volume for each oxide, which the added thickness mostly repeats.", "note": "This is one small glass. Its step scatters from glass to glass by 0.6 to 1.2 V, depending on the layer, so only the mean of many is a prediction. A state's shares are as the DFT code divides it among the atoms, and another division would give other shares.", "zero_of_the_shifts": "The blank only adds HfO₂ to HfO₂, which should shift nothing, yet its vacuum step lies 0.26 ± 0.05 V from that of the stack with no layer, for an unknown cause. So the zero of these shifts is unsure by about that much, and those from the blank were mostly more negative than the measured ones. This layer's mean shift is negative from the blank and positive from the stack with no layer, so the calculation doesn't show which way it moves a threshold.", "threshold_shift_of_all_cells_V": {"mean": -0.251, "standard_error": 0.067, "cells": 125, "mean_from_the_stack_with_no_layer": 0.015}, "r2SCAN": {"vacuum_step_hafnia_less_silica_eV": -0.345, "slab_gap_eV": 2.32, "highest_filled_state_shares": {"Si": 0.0, "O": 0.96, "Hf": 0.03, "Nb": 0.0, "W": 0.0}, "lowest_empty_state_shares": {"Si": 0.01, "O": 0.36, "Hf": 0.01, "Nb": 0.2, "W": 0.42}, "threshold_shift_V": -1.496, "largest_force_left_eV_per_angstrom": 0.695, "dopants": {"Nb": {"effective_coordination_number": 4.85, "oxygen_bond_angstrom": 1.92, "share_of_its_oxygens_on_Si": 0.47, "share_of_its_oxygens_on_Hf": 0.32}, "W": {"effective_coordination_number": 4.58, "oxygen_bond_angstrom": 1.834, "share_of_its_oxygens_on_Si": 0.1, "share_of_its_oxygens_on_Hf": 0.65}}, "Si_O_Si_bridges": 40, "oxygens_on_one_Si": 15, "O_O_bonds": 0}, "structure_from_the_learned_potentials": {"cell_angstrom": [10.5, 10.5, 31.0], "elements": "Si O O O O Si Si O O O Si O Si O O Si Si O Si Si O O O O O O O Si O O Si O O O O O O O Si O Si Si O O Si O Si O O O O Si O O O O Si O O O Si O O Si O O Si O O Si Si Si O O O O Hf O O Hf Hf O O O O O Hf O O O O O Hf O O O Hf O O O O O O Hf O O Hf Hf Hf O O O O O Hf O O Hf Hf Hf O O Hf O O Hf O O O O Hf Hf O O Hf O Hf O Hf Hf O Hf Hf O Nb O O O Nb W O O O Nb O O O O O Nb O O W O O W O O O W O O O O", "tags": "111110100100100011010101010011010011110010011010100100100001111001011011112111211211121112121122212211112122121221111112222221212122112222122222111111111111111111111111111111", "positions_angstrom": [[7.26, 5.735, 14.372], [7.057, 9.374, 12.253], [1.967, 8.683, 11.428], [10.236, 1.905, 14.771], [8.752, 6.3, 14.206], [1.683, 9.349, 6.217], [9.251, 6.611, 9.92], [3.358, 4.165, 8.813], [4.925, 0.256, 5.974], [8.418, 7.702, 10.759], [9.61, 0.079, 6.401], [5.833, 0.377, 8.441], [4.179, 1.802, 11.616], [0.012, 7.313, 9.093], [5.95, 8.423, 5.645], [5.747, 9.278, 8.711], [8.784, 1.332, 9.951], [0.561, 3.72, 12.581], [7.364, 8.308, 6.489], [5.594, 3.69, 13.293], [2.105, 6.207, 8.06], [0.303, 6.334, 12.511], [8.967, 1.576, 6.223], [7.067, 4.377, 13.489], [4.511, 8.769, 7.766], [5.531, 8.907, 10.216], [7.072, 8.589, 8.072], [4.584, 9.181, 6.172], [8.134, 10.363, 10.117], [1.243, 0.361, 12.812], [1.116, 0.447, 8.522], [2.928, 2.261, 12.475], [8.209, 4.13, 6.913], [3.106, 8.949, 5.494], [0.347, 7.874, 14.706], [2.746, 6.706, 12.885], [9.724, 1.883, 11.011], [4.731, 0.278, 11.928], [8.014, 2.541, 7.145], [8.266, 6.064, 8.814], [8.39, 9.222, 11.288], [0.682, 6.831, 7.689], [0.907, 7.991, 6.61], [9.872, 9.432, 11.878], [5.505, 9.39, 11.748], [1.533, 2.036, 8.507], [9.728, 1.388, 16.247], [8.243, 2.182, 8.717], [1.616, 4.984, 10.502], [2.145, 10.183, 7.529], [6.48, 2.259, 6.738], [0.898, 9.916, 11.563], [10.131, 0.107, 7.959], [10.202, 5.732, 7.033], [5.483, 2.74, 11.983], [7.892, 6.78, 6.32], [8.597, 5.654, 7.264], [3.987, 2.076, 7.547], [8.492, 9.428, 6.082], [9.593, 5.231, 10.701], [0.422, 4.977, 11.592], [3.452, 6.69, 10.247], [3.331, 5.551, 15.334], [5.31, 1.259, 7.178], [0.48, 10.253, 5.523], [3.726, 1.888, 10.063], [3.064, 2.584, 8.745], [1.074, 0.002, 10.057], [4.499, 8.193, 12.301], [2.675, 5.5, 9.38], [3.101, 7.58, 11.567], [10.338, 6.512, 14.029], [5.469, 7.238, 17.387], [3.738, 2.714, 21.717], [1.989, 9.241, 23.692], [6.178, 6.872, 13.951], [3.891, 9.542, 20.071], [0.876, 9.145, 17.98], [8.988, 9.241, 23.691], [6.88, 1.022, 18.05], [1.746, 6.355, 21.189], [3.74, 8.915, 25.505], [0.334, 0.129, 21.844], [2.042, 4.941, 19.818], [7.478, 2.628, 21.734], [1.985, 1.268, 23.491], [7.489, 3.849, 20.167], [9.283, 10.183, 19.767], [3.788, 5.549, 21.705], [5.488, 3.989, 23.691], [5.646, 2.985, 19.974], [8.989, 3.993, 23.694], [5.661, 6.565, 21.376], [3.65, 9.158, 18.017], [3.738, 1.222, 25.445], [0.237, 6.474, 25.456], [3.74, 10.354, 23.974], [7.653, 4.997, 18.245], [7.239, 6.473, 25.45], [1.99, 3.993, 23.689], [10.133, 8.186, 21.582], [5.495, 0.315, 19.666], [3.851, 0.125, 21.811], [5.695, 1.444, 21.399], [0.241, 3.663, 25.504], [3.848, 0.445, 15.938], [5.488, 7.769, 25.081], [0.238, 10.356, 23.975], [3.99, 2.64, 16.187], [7.237, 3.663, 25.506], [10.471, 5.627, 21.883], [0.238, 8.917, 25.504], [8.986, 1.269, 23.494], [0.276, 2.345, 20.646], [3.851, 3.95, 20.186], [5.551, 5.448, 19.615], [6.233, 9.822, 16.899], [8.969, 1.084, 21.177], [0.524, 9.287, 20.018], [8.988, 7.769, 25.082], [8.99, 6.52, 23.497], [3.74, 6.473, 25.453], [5.488, 2.517, 25.08], [5.486, 1.268, 23.494], [0.238, 1.223, 25.447], [2.02, 1.474, 21.304], [7.237, 8.914, 25.505], [9.556, 4.362, 19.638], [5.486, 6.516, 23.497], [7.346, 7.837, 22.054], [8.988, 2.518, 25.08], [1.988, 7.77, 25.085], [5.399, 1.979, 17.379], [7.379, 5.301, 21.762], [0.239, 5.108, 23.982], [5.489, 9.239, 23.689], [3.739, 5.107, 23.98], [7.239, 1.222, 25.452], [0.787, 3.248, 18.858], [7.239, 5.105, 23.979], [1.987, 6.52, 23.5], [1.989, 2.518, 25.077], [7.24, 10.356, 23.978], [3.738, 3.664, 25.505], [4.262, 6.592, 13.995], [0.169, 4.85, 17.433], [8.059, 2.002, 19.406], [4.722, 4.422, 17.294], [10.497, 8.562, 16.527], [6.004, 5.595, 17.594], [2.33, 8.166, 20.695], [9.84, 10.218, 16.064], [5.122, 2.971, 14.653], [9.556, 5.969, 18.584], [0.581, 5.258, 14.844], [9.221, 7.354, 17.151], [4.619, 4.976, 13.078], [0.148, 1.962, 17.468], [2.369, 3.821, 17.172], [1.232, 2.174, 13.515], [8.271, 6.823, 19.879], [2.288, 2.573, 14.944], [4.541, 9.412, 16.52], [8.171, 1.545, 16.615], [4.134, 8.228, 15.188], [8.837, 6.989, 21.607], [6.84, 5.409, 15.909], [2.605, 2.516, 19.462], [7.243, 0.136, 21.858], [1.722, 5.292, 16.27], [2.062, 0.078, 19.876], [5.122, 8.103, 20.463], [0.334, 6.956, 19.481], [1.66, 6.912, 16.91]]}, "structure_after_r2SCAN": {"cell_angstrom": [10.5, 10.5, 31.0], "elements": "Si O O O O Si Si O O O Si O Si O O Si Si O Si Si O O O O O O O Si O O Si O O O O O O O Si O Si Si O O Si O Si O O O O Si O O O O Si O O O Si O O Si O O Si O O Si Si Si O O O O Hf O O Hf Hf O O O O O Hf O O O O O Hf O O O Hf O O O O O O Hf O O Hf Hf Hf O O O O O Hf O O Hf Hf Hf O O Hf O O Hf O O O O Hf Hf O O Hf O Hf O Hf Hf O Hf Hf O Nb O O O Nb W O O O Nb O O O O O Nb O O W O O W O O O W O O O O", "tags": "111110100100100011010101010011010011110010011010100100100001111001011011112111211211121112121122212211112122121221111112222221212122112222122222111111111111111111111111111111", "positions_angstrom": [[7.643, 5.525, 14.269], [7.136, 9.386, 12.264], [2.057, 8.651, 11.633], [10.724, 1.729, 14.887], [9.116, 6.138, 14.119], [1.683, 9.349, 6.217], [9.257, 6.608, 9.927], [3.358, 4.165, 8.813], [4.925, 0.256, 5.974], [8.484, 7.721, 10.785], [9.61, 0.079, 6.401], [5.833, 0.377, 8.441], [4.324, 1.777, 11.585], [0.012, 7.313, 9.093], [5.95, 8.423, 5.645], [5.747, 9.278, 8.711], [8.911, 1.266, 9.825], [0.564, 3.547, 12.447], [7.364, 8.308, 6.489], [5.907, 3.61, 13.099], [2.105, 6.207, 8.06], [0.591, 6.196, 12.433], [8.967, 1.576, 6.223], [7.408, 4.244, 13.275], [4.511, 8.769, 7.766], [5.602, 8.881, 10.211], [7.072, 8.589, 8.072], [4.584, 9.181, 6.172], [8.194, 10.366, 10.14], [1.398, 0.509, 12.667], [1.116, 0.447, 8.522], [3.218, 2.313, 12.614], [8.209, 4.13, 6.913], [3.106, 8.949, 5.494], [0.725, 7.681, 14.642], [2.986, 6.622, 13.052], [10.052, 1.779, 10.668], [4.787, 0.235, 11.887], [8.014, 2.541, 7.145], [8.266, 6.064, 8.814], [8.48, 9.239, 11.321], [0.682, 6.831, 7.689], [0.907, 7.991, 6.61], [9.969, 9.476, 11.89], [5.588, 9.355, 11.746], [1.533, 2.036, 8.507], [10.244, 1.071, 16.343], [8.243, 2.182, 8.717], [1.56, 4.847, 10.362], [2.145, 10.183, 7.529], [6.48, 2.259, 6.738], [1.015, 9.921, 11.552], [10.131, 0.107, 7.959], [10.202, 5.732, 7.033], [5.703, 2.648, 11.798], [7.892, 6.78, 6.32], [8.597, 5.654, 7.264], [3.987, 2.076, 7.547], [8.492, 9.428, 6.082], [9.566, 5.238, 10.743], [0.445, 4.869, 11.508], [3.389, 6.638, 10.352], [3.928, 5.265, 15.366], [5.31, 1.259, 7.178], [0.48, 10.253, 5.523], [3.692, 1.898, 10.094], [3.064, 2.584, 8.745], [1.226, -0.195, 9.984], [4.649, 8.133, 12.318], [2.675, 5.5, 9.38], [3.181, 7.526, 11.724], [10.718, 6.305, 13.993], [6.349, 6.853, 17.602], [4.63, 2.198, 21.585], [2.811, 8.716, 23.62], [6.518, 6.667, 13.982], [4.667, 9.017, 19.986], [1.567, 8.703, 17.848], [9.81, 8.716, 23.619], [7.317, 0.848, 18.06], [2.574, 5.853, 21.158], [4.561, 8.389, 25.433], [1.154, -0.394, 21.769], [2.818, 4.435, 19.812], [8.181, 2.15, 21.682], [2.807, 0.743, 23.419], [8.275, 3.359, 20.112], [10.081, 9.633, 19.747], [4.602, 5.032, 21.631], [6.31, 3.464, 23.619], [6.467, 2.366, 19.698], [9.811, 3.468, 23.622], [6.499, 6.066, 21.332], [4.315, 8.947, 17.888], [4.56, 0.697, 25.373], [1.059, 5.949, 25.384], [4.562, 9.828, 23.902], [8.404, 4.494, 18.111], [8.06, 5.948, 25.378], [2.811, 3.467, 23.617], [11.023, 7.617, 21.527], [6.255, -0.201, 19.559], [4.65, -0.403, 21.721], [6.486, 0.93, 21.327], [1.063, 3.138, 25.432], [4.087, 0.416, 15.756], [6.31, 7.243, 25.009], [1.059, 9.83, 23.903], [4.478, 2.53, 16.102], [8.059, 3.138, 25.434], [11.287, 5.085, 21.808], [1.059, 8.391, 25.432], [9.808, 0.744, 23.422], [1.041, 1.856, 20.632], [4.66, 3.451, 20.058], [6.397, 4.878, 19.637], [6.679, 9.751, 16.647], [9.751, 0.555, 21.102], [1.319, 8.778, 19.941], [9.81, 7.244, 25.01], [9.811, 5.995, 23.425], [4.562, 5.947, 25.381], [6.31, 1.992, 25.008], [6.308, 0.743, 23.422], [1.06, 0.697, 25.375], [2.818, 0.967, 21.231], [8.058, 8.389, 25.433], [10.287, 3.909, 19.606], [6.308, 5.991, 23.425], [8.225, 7.307, 22.003], [9.81, 1.992, 25.008], [2.809, 7.245, 25.013], [5.809, 1.685, 17.221], [8.218, 4.782, 21.717], [1.061, 4.582, 23.91], [6.311, 8.714, 23.617], [4.561, 4.581, 23.908], [8.061, 0.696, 25.38], [1.509, 2.79, 18.864], [8.061, 4.579, 23.907], [2.809, 5.995, 23.428], [2.81, 1.992, 25.005], [8.062, 9.83, 23.906], [4.56, 3.138, 25.433], [4.6, 6.379, 14.029], [0.711, 4.262, 17.29], [8.838, 1.485, 19.384], [5.309, 4.144, 17.32], [10.982, 8.23, 16.508], [6.748, 5.18, 17.569], [3.138, 7.629, 20.531], [10.296, 9.916, 16.12], [5.49, 2.867, 14.464], [10.253, 5.513, 18.476], [0.932, 5.01, 14.696], [9.772, 6.977, 17.177], [4.942, 4.904, 12.874], [0.783, 1.507, 17.512], [2.984, 3.472, 17.228], [1.468, 2.26, 13.512], [9.002, 6.303, 19.825], [2.532, 3.029, 14.927], [4.96, 9.448, 16.33], [8.7, 1.348, 16.671], [4.612, 8.098, 15.193], [9.697, 6.435, 21.524], [7.382, 5.041, 15.805], [3.34, 2.036, 19.419], [8.028, -0.376, 21.779], [2.161, 4.727, 16.088], [2.845, -0.423, 19.81], [5.904, 7.609, 20.466], [1.068, 6.444, 19.361], [2.021, 6.382, 16.634]]}, "run_times": ["melt and quench of 2 cells with the learned potential PET-MAD, 64 runs (174 atoms): 2,181 to 5,642 s each on 4 vCPUs (AMD EPYC, Intel Xeon).", "r²SCAN relaxation, 128 runs (174 atoms): 111 to 949 s each on 16 vCPUs (AMD EPYC, Intel Xeon).", "HSE06 single point, 4 runs (174 atoms): 442 to 530 s each on 16 vCPUs (AMD EPYC)."]}